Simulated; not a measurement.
{"formula": "Ti2Te3", "space_group": "R-3c", "property": "electric field gradients and quadrupole couplings", "method": {"name": "r²SCAN+rVV10", "program": "dft", "known_error": "In our tests on 74 crystals, none a known magnet or with a U, 83 quadrupole couplings lay typically 10% from the measured ones, but small ones can be far off, and in four salts with nearly degenerate d orbitals Fe's Mössbauer splittings were mostly 1.6 to 3 times too large."}, "notes": ["The gradients are for atoms at rest. Vzz is the tensor's principal value of largest size. A coupling is the size of eQVzz/h, for the isotope's tabulated quadrupole moment Q (Stone, IAEA, INDC(NDS)-0833, 2021).", "Spin–orbit coupling is left out, which can move the gradients at and beside Te. In our tests it moved some heavy elements' by next to nothing, and Bi's in Bi₂Se₃ by over half.", "The gradients are those of the magnetic state, whose order, uneven filling of the orbitals or slight distortion can give a site a gradient or an asymmetry that the structure's symmetry forbids. Where it makes a site's atoms differ, the largest is given. An NQR line leaves out the hyperfine field of that order, which would split it.", "The remaining notes are on the crystal's structure and ground state.", "r²SCAN+rVV10 can give a metal moments that are too large, or that the real one lacks, and can choose the wrong order."], "caution": "Some of these results are doubtful; see the notes after them.", "values": {"sites": {"Ti": {"Vzz_1e21_V_per_m2": -2.42, "asymmetry": 0.0, "Vzz_axis": "along c (towards a neighbouring Ti)", "isotope": "49Ti", "quadrupole_coupling_size_MHz": 14.5, "highest_NQR_line_MHz": 3.1}, "Te": {"Vzz_1e21_V_per_m2": -4.4, "asymmetry": 0.07}}}, "structure": {"cell": {"a": 6.868, "c": 18.949}, "sites": [["Ti", "12c", 0, 0, 0.1687], ["Te", "18e", 0.3394, 0, 0.25]], "relaxed_in": "r²SCAN+rVV10", "starting_structure": "a calculated one from the Alexandria database"}, "ground_state": {"method": "r²SCAN+rVV10", "program": "dft", "energy_above_hull_meV_per_atom": 32, "magnetic_order": "ferromagnetic"}, "notes_on_the_results": {"notes": ["At Te, a coarser mesh of k-points may change the gradient by up to a quarter, or by 0.04 × 10²¹ V/m² where it is small.", "The remaining notes are on the crystal's structure and ground state.", "Another structure of this formula, one built by analogy with a form of Ti₂Se₃, in space group P-31c, lies 29 meV per atom below the crystal.", "The Ti ions lie on a symmetry axis and, by a rough count from the net moment, may have their d level partly filled, and no run started from a Jahn–Teller distortion that alternates from ion to ion. So r²SCAN+rVV10 could have missed a gap that needs such a distortion, or an order of the orbitals or charges."]}, "run_times": {"this_property": ["r²SCAN+rVV10 single point with electric field gradients, 2 runs (10 atoms, spin-polarised): 39 s (800 k-points) and 95 s (12×12×12 k-mesh) on 16 vCPUs (AMD EPYC)."]}}